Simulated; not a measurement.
{"formula": "Y3Ag3HfTe8", "space_group": "R-3m", "property": "effective masses", "method": {"name": "r²SCAN+rVV10 without spin–orbit coupling or phonons, as the bare bands' conductivity masses, averaged over each edge's carriers at 300 K", "program": "The DFT code and BoltzTraP2 26.3.1", "known_error": "In our tests against HSE06 with spin–orbit coupling, r²SCAN's mean masses were 8% off for the electrons of 12 semiconductors and 13% off for the holes of nine, which were mostly too light."}, "notes": ["A carrier's mass is the harmonic mean over directions.", "The distance to the next band is the least at one k-point, among the states within 0.1 eV of the edge.", "Spin–orbit coupling on its heavy atoms can change the masses markedly.", "Spin–orbit coupling splits a degenerate valence top, and can make the holes' density-of-states mass lighter.", "Coordinates of k are in the reciprocal axes of the conventional cell.", "The remaining notes are on the crystal's structure and ground state.", "r²SCAN+rVV10 puts Cu's and Ag's filled d levels too high, so such a compound's gap is typically 0.6 to 1.1 eV too narrow, and can close.", "With spin–orbit coupling a gap in r²SCAN+rVV10 is usually too narrow, so it needn't be nearer the real one than the gap without."], "structure": {"cell": {"a": 8.614, "c": 21.08}, "sites": [["Ag", "9d", 0.5, 0, 0.5], ["Y", "9e", 0.5, 0, 0], ["Hf", "3a", 0, 0, 0], ["Te", "6c", 0, 0, 0.2477], ["Te", "18h", 0.1591, 0.8409, 0.0815]], "relaxed_in": "r²SCAN+rVV10", "starting_structure": "a calculated one from the Alexandria database"}, "values": {"electron_mass_mₑ": 0.57, "electron_masses_by_direction_mₑ": {"in the ab plane": 0.71, "along c": 0.41}, "electron_density_of_states_mass_mₑ": 0.91, "effective_density_of_conduction_states_at_300_K_per_cm3": 2.2e+19, "conduction_bottom_at": "Γ", "distance_to_the_next_conduction_band_eV": 0.0, "hole_mass_mₑ": 0.31, "hole_masses_by_direction_mₑ": {"in the ab plane": 0.23, "along c": 0.87}, "hole_density_of_states_mass_mₑ": 0.67, "effective_density_of_valence_states_at_300_K_per_cm3": 1.4e+19, "valence_top_at": "zone-boundary point k = (0, 0, 1.5)", "distance_to_the_next_valence_band_eV": 0.0}, "ground_state": {"method": "r²SCAN+rVV10", "program": "dft", "energy_above_hull_meV_per_atom": 71, "magnetic_order": "none"}, "notes_on_the_results": {"notes": ["Two bands meet at the conduction bottom, to within 5 meV.", "Two bands meet at the valence top, to within 5 meV."]}, "run_times": {"this_property": ["r²SCAN+rVV10 single point with band energies, 6 runs (15 atoms, 4×4×4 k-mesh): from 10 s (bands at 19 k-points) to 38 s (bands at 247 k-points) on 16 vCPUs, summing to 2.5 min.", "BoltzTraP2, band interpolation and Boltzmann transport (15 atoms, 6 bands, 616 irreducible k-points): 10 s on 4 vCPUs (AMD EPYC).", "Together these used 41 vCPU-minutes."]}}